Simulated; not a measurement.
{"formula": "Al3O3N", "space_group": "R-3m", "property": "point defect", "of": {"defect": "C on N's site"}, "method": {"name": "r²SCAN supercell at one k-point, searched from several starting structures in PBEsol, relaxed in VASP, given its energies by single points in our DFT code, corrected for its size, and set against HSE06's band edges", "program": "VASP 6.6.1 for the supercells' structures, with our DFT code for their energies, our DFT code for the band edges and the permittivity, and pydefect 0.10.1 for the correction", "known_error": "Twenty-four acceptors' levels were 0.26 eV from measured ones on average, and mostly too deep; formation energies were 0.5 eV off for Schottky and Frenkel pairs, nearly all in halides, and a like calculation of neutral oxygen vacancies was 0.8 eV off. All those tests but the oxygen vacancies' had VASP's energies for the supercells, and not our DFT code's. The cells weren't relaxed again in our DFT code, which would usually change the energies only slightly. A capture's relaxation and emission peak are more sensitive to that."}, "notes": ["Charges from +3 to −1 were calculated, in a supercell of 84 atoms whose images lie 9.8 Å apart. There, at one mean-value k-point, away from Γ, VASP relaxed 17 defect structures with PBEsol, and then, with r²SCAN, the best at each charge that the defect held. A relaxation stops, often at its first step in the second functional, once it is predicted to gain under 4 meV more in the first or 8 meV in the second, and that gain is counted. One that runs out of steps may have up to 50 meV left. The size correction (after Kumagai and Oba) uses a static permittivity of 9.6 to 10.2 by axis.", "The remaining notes are on the crystal's structure and ground state.", "The gap in r²SCAN is typically 20 to 30% too narrow, by our tests."], "caution": "Some of these results are doubtful; see the notes after them.", "structure": {"cell": {"a": 5.617, "c": 13.954}, "sites": [["Al", "3a", 0, 0, 0], ["Al", "6c", 0, 0, 0.3675], ["Al", "9d", 0.5, 0, 0.5], ["O", "18h", 0.1579, 0.8421, 0.0826], ["N", "6c", 0, 0, 0.2376]], "relaxed_in": "r²SCAN", "starting_structure": "a calculated one from the Materials Project"}, "values": {"host_band_gap_eV": 5.85, "stable_charges": [3, 1, 0, -1], "transition_levels": [{"charges": "+3/+1", "above_valence_band_eV": 0.46, "below_conduction_band_eV": 5.39}, {"charges": "+1/0", "above_valence_band_eV": 1.93, "below_conduction_band_eV": 3.93}, {"charges": "0/-1", "above_valence_band_eV": 2.85, "below_conduction_band_eV": 3.0}], "formation_energy_with_fermi_level_at_valence_band_top_eV": {"+3": -0.49, "+2": 0.1, "+1": null, "0": 2.36, "-1": 5.21}, "formation_energy_with_fermi_level_in_mid_gap_eV": 2.29, "growth_for_these_energies": {"favours_the_defect": "most", "chemical_potentials_from_elements_at_0_K_eV": {"C": 0.0, "N": -2.86}, "in_equilibrium_with": ["the phases into which the crystal would decompose, in its place", "elemental C", "solid AlN from the Materials Project", "solid Al₂O₃ from the Materials Project", "solid Al₄CO₄ from the Materials Project"]}, "unpaired_electrons": {"+3": 0, "+1": null, "0": 1, "-1": 0}, "capture_of_a_carrier": {"charge_before": 0, "captures": "electron", "zero_phonon_line_eV": 3.0, "relaxation_energy_eV": null, "mean_phonon_energy_meV": null, "huang_rhys_factor": null, "classical_barrier_to_nonradiative_capture_eV": null, "emission_peak_if_radiative_eV": null, "emission_width_at_300_K_eV": null}}, "ground_state": {"method": "r²SCAN", "program": "our DFT code", "energy_above_hull_meV_per_atom": 57, "magnetic_order": "none"}, "notes_on_the_results": {"notes": ["Aligned by the mean electrostatic potential, HSE06's valence-band top lies 0.78 eV below r²SCAN's, and its conduction-band bottom 0.06 eV above r²SCAN's, whose gap is 5.01 eV with the supercell's settings. Unless it is said below, a deep level stays put while those edges move, so its depth changes by that edge's shift.", "The formation energies and levels are from single points in our DFT code with r²SCAN, at the same k-point, on the structures that VASP relaxed: the perfect cell's and the defect's at charges of +3, +2, +1, 0 and −1. The elements' energies are our DFT code's too, as the chemical potentials are. The structures, the spins, the orbitals that decide which states count and the relaxation that follows a capture are VASP's. So are r²SCAN's own gap and band edges above, and the energy by which the perfect crystal traps a carrier, which therefore compares only roughly with the energies here.", "The level (+3/+1) takes more than one electron at once (negative U), and there the charge +2 lies 0.13 eV higher.", "At a charge of −1, it has 4 Al at 1.83 to 1.91 Å, where N had 4 Al at 1.81 to 1.90 Å. At a charge of 0, with one unpaired electron and 61% of the atoms' spin on one C, it has 4 Al at 1.87 to 2.02 Å, where N had 4 Al at 1.81 to 1.90 Å. At a charge of +1, with two unpaired electrons and 65% of the atoms' spin on one C, it has 4 Al at 1.91 to 2.11 Å, where N had 4 Al at 1.81 to 1.90 Å. At a charge of +3, it has 2 O at 1.57 Å and 1 Al at 1.97 Å, where N had 4 Al at 1.81 to 1.90 Å (of which 3 Al are now 2.15 to 3.20 Å away), and lies 1.1 Å off the site.", "These energies put the crystal 57 meV per atom above its competing phases of other formulas, so it is taken as level with them, which narrows the chemical potentials' range or fixes them.", "At a charge of 0 the defect can capture an electron from the conduction-band bottom, which frees 3.00 eV. The energy that the atoms then give to phonons is too sensitive to the small forces that were left on the initial structure, so it isn't given, and nor is what follows from it. Any error in HSE06's gap passes into these energies.", "N₂ and O₂ are taken as no richer than at 1000 K and 1 bar, and all else is at 0 K. With the Fermi level near enough to the valence-band top, or less than 0.64 eV below the conduction-band bottom, its energy is below zero, so it would form until it had pushed the Fermi level back. No growth is in equilibrium with so unstable a crystal. Its own atoms' chemical potentials are on average 0.06 eV higher than those that are used, and one element's may be many times that, which would shift the formation energies, but not the levels.", "The size correction reaches 1.8 eV, so the energy at a charge of +3 is less sure. The level (+3/+1) lies inside r²SCAN's own valence band, and would leave the gap if it moved with that edge to HSE06's. By this method, the last hole at a charge of +3 is bound hardly more deeply, if at all, than one that traps itself in the perfect crystal, which gains 0.80 eV with its self-interaction avoided. So it may belong or pass to the host, and that charge may not be stable. Each charge's spin was chosen at a k-point that splits degenerate levels, and in PBEsol unless another came close there, so a higher one may be the true one. Only the nearest neighbours are listed, so longer bonds may be left out. HSE06 often makes so wide a gap too narrow, by a few tenths of an eV or, in the widest, by over 2 eV, so levels may lie further from one edge or both than is given, and one just inside the true gap may be missed. The edges' error also passes into the formation energies of charged states, and of those with a shallow or localised carrier.", "Another form of this crystal is 4 meV per atom lower, so this one may be unstable to a distortion that this supercell can't hold.", "With two or more holes, this defect may have a lower structure than the search found, since the atoms around it can then bond or move in more ways than were tried. So the values that this is likeliest to change aren't given, and the others are for the structures that were found."]}, "run_times": {"this_property": ["Our DFT code, r²SCAN single point (14 atoms, 4×4×4 k-mesh): 5 s on 4 vCPUs (AMD EPYC).", "Our DFT code, HSE06 single point (14 atoms, 50 k-points): 9 s on 16 vCPUs (AMD EPYC).", "Our DFT code, r²SCAN single point with band energies (14 atoms, 5×5×5 k-mesh, bands at 4 k-points): 9 s on 4 vCPUs (AMD EPYC).", "Our DFT code, r²SCAN DFPT Γ-point phonons, permittivity and Born charges with their ground state (14 atoms, 4×4×4 k-mesh, further k-points of its own for the field's response): 13 s on 16 vCPUs (AMD EPYC).", "pydefect, finite-size charge corrections, 21 runs: 2 to 8 s each on 4 vCPUs, summing to 95 s.", "Our DFT code, r²SCAN single point, 6 runs (84 atoms, 1 k-point): from 16 s to 82 s (spin-polarised) on 4 vCPUs (Intel Xeon), summing to 5.0 min.", "Its runs, timed or not, include those on the perfect crystal, and any on an element, but not those behind its hull of competing phases."]}}